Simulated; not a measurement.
{"formula": "Mg", "space_group": "P6_3/mmc", "property": "electric field gradients and quadrupole couplings", "method": {"name": "r²SCAN", "program": "dft", "known_error": "In our tests on 74 crystals, 83 quadrupole couplings of various elements lay typically 10% from the measured ones, and within 25% four times in five, though small ones can be far off."}, "notes": ["The gradients are for atoms at rest. Vzz is the tensor's principal value of largest size. A coupling is the size of eQVzz/h, for the isotope's tabulated quadrupole moment Q (Stone, IAEA, INDC(NDS)-0833, 2021)."], "caution": "Some of these results are doubtful; see the notes after them.", "values": {"sites": {"Mg": {"Vzz_1e21_V_per_m2": 0.05, "asymmetry": 0.0, "Vzz_axis": "along c", "isotope": "25Mg", "quadrupole_coupling_size_MHz": 0.22, "highest_NQR_line_MHz": 0.066}}}, "structure": {"cell": {"a": 3.18, "c": 5.156}, "sites": [["Mg", "2c", "1/3", "2/3", 0.25]], "relaxed_in": "r²SCAN", "starting_structure": "a measured one from the Crystallography Open Database"}, "measured": ["The measured quadrupole coupling of its Mg atoms is 0.324 MHz, for ²⁵Mg, at 4.2 K, by nuclear magnetic resonance, on a polycrystal (quoted by Vianden, in a table of electric field gradients in metals)."], "ground_state": {"method": "r²SCAN", "program": "dft", "energy_above_hull_meV_per_atom": 0, "magnetic_order": "none"}, "notes_on_the_results": {"notes": ["At Mg, a coarser mesh of k-points changes the gradient by 14%."]}, "run_times": {"this_property": ["r²SCAN single point with electric field gradients, 2 runs (2 atoms): 4 s (10,816 k-points) and 7 s (26,950 k-points) on 4 vCPUs (AMD EPYC)."]}}